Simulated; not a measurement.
{"formula": "Ce3Si2S8Cl", "space_group": "C2/c", "property": "electric field gradients and quadrupole couplings", "method": {"name": "r²SCAN", "program": "dft", "known_error": "In our tests on 74 crystals, none a known magnet or with a U, 83 quadrupole couplings lay typically 10% from the measured ones, but small ones can be far off, and in four salts with nearly degenerate d orbitals Fe's Mössbauer splittings were mostly 1.6 to 3 times too large."}, "notes": ["The gradients are for atoms at rest. Vzz is the tensor's principal value of largest size. A coupling is the size of eQVzz/h, for the isotope's tabulated quadrupole moment Q (Stone, IAEA, INDC(NDS)-0833, 2021). A site's number counts its element's sites in the structure's order.", "Spin–orbit coupling is left out, which can move the gradients at and beside Ce. In our tests it moved some heavy elements' by next to nothing, and Bi's in Bi₂Se₃ by over half.", "The gradients are those of the magnetic state, whose order, uneven filling of the orbitals or slight distortion can give a site a gradient or an asymmetry that the structure's symmetry forbids. Where it makes a site's atoms differ, the largest is given. An NQR line leaves out the hyperfine field of that order, which would split it.", "The remaining notes are on the crystal's structure and ground state.", "r²SCAN leaves the 4f electron of trivalent Ce at the Fermi level, which can make an insulator a metal. A partly filled 4f shell has several states in r²SCAN, and a calculation can end in one that is up to 0.1 eV per atom above the lowest.", "r²SCAN can choose the wrong magnetic order, or give one to a crystal that really has none."], "caution": "Some of these results are doubtful; see the notes after them.", "structure": {"cell": {"a": 15.672, "b": 7.73, "c": 11.06, "beta": 96.5}, "sites": [["Ce", "4e", 0, 0.1177, 0.25], ["Ce", "8f", 0.1931, 0.3786, 0.6869], ["Si", "8f", 0.1606, 0.0309, 0.0312], ["S", "8f", 0.0656, 0.1555, 0.5549], ["S", "8f", 0.1465, 0.2487, 0.1419], ["S", "8f", 0.1485, 0.0884, 0.8431], ["S", "8f", 0.2155, 0.4264, 0.4155], ["Cl", "4e", 0, 0.4955, 0.25]], "relaxed_in": "r²SCAN", "starting_structure": "a measured one from the Crystallography Open Database"}, "values": {"sites": {"Ce1": {"Vzz_1e21_V_per_m2": null}, "Ce2": {"Vzz_1e21_V_per_m2": null}, "Si": {"Vzz_1e21_V_per_m2": -0.88, "asymmetry": 0.11}, "S1": {"Vzz_1e21_V_per_m2": 9.12, "asymmetry": 0.2, "isotope": "33S", "quadrupole_coupling_size_MHz": 15.3, "highest_NQR_line_MHz": 7.7}, "S2": {"Vzz_1e21_V_per_m2": 9.2, "asymmetry": 0.11, "isotope": "33S", "quadrupole_coupling_size_MHz": 15.4, "highest_NQR_line_MHz": 7.74}, "S3": {"Vzz_1e21_V_per_m2": 8.93, "asymmetry": 0.1, "isotope": "33S", "quadrupole_coupling_size_MHz": 15.0, "highest_NQR_line_MHz": 7.51}, "S4": {"Vzz_1e21_V_per_m2": 7.85, "asymmetry": 0.42, "isotope": "33S", "quadrupole_coupling_size_MHz": 13.2, "highest_NQR_line_MHz": 6.77}, "Cl": {"Vzz_1e21_V_per_m2": -5.49, "asymmetry": 0.1, "Vzz_axis": "at 90° to its shortest bond (to Ce)", "isotope": "35Cl", "quadrupole_coupling_size_MHz": 10.8, "highest_NQR_line_MHz": 5.43}}}, "ground_state": {"method": "r²SCAN", "program": "dft", "energy_above_hull_meV_per_atom": 0, "magnetic_order": "antiferromagnetic", "kind_of_order_is_decided_in_this_method": false}, "notes_on_the_results": {"notes": ["In 10²¹ V/m², Vzz comes out as −12.9 (asymmetry 0.91) at Ce1 and −7.98 (asymmetry 0.56) at Ce2. That isn't given as a value, since the f shell may be partly filled, and this calculation can't be relied on for which of its orbitals are filled.", "By Löwdin's projections, Cl's p orbital along the axis of Vzz holds 1.91 electrons, and the two across it 1.80 each on average. These counts move charge from anions to cations, so they compare only between sites with like neighbours, and to about 0.03 electron. In our tests an imbalance of under 0.2 electron followed the gradient poorly.", "Where the asymmetry is near 1, Vzz's sign and axis say little.", "The remaining notes are on the crystal's structure and ground state.", "The magnetic order is undecided, since the lowest states are too close to rank with confidence.", "Beside the open 4f shell of trivalent Ce, the gap in r²SCAN usually opens at the 4f levels, and one of this size was typically a third of HSE06's in our tests."]}, "run_times": {"this_property": ["r²SCAN single point with electric field gradients (28 atoms, 60 k-points, spin-polarised): 6.5 min on 16 vCPUs (AMD EPYC).", "r²SCAN single point (28 atoms, 60 k-points, spin-polarised): 7.1 min on 16 vCPUs (AMD EPYC).", "Together these used 3.6 vCPU-hours."]}}